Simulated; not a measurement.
{"property": "formation energy and charge levels of a defect in a 2D semiconductor or insulator", "host": "monolayer h-BN (honeycomb)", "formula": "BN", "defect": "Sr on a site of B", "symbol": "Sr_B", "series": ["Atoms on a site of B, in monolayer h-BN, with what is put in changing", "Monolayers with Sr on the site of a cation, with the host changing"], "method": "Plane-wave PAW DFT in our DFT code, on a free-standing monolayer that repeats only in its plane, with no symmetry and no vibrations. r²SCAN+rVV10 made 59 rough relaxations in a cell of 50 sites at one k-point, from different sites, remade bonds, random moves and net spins, and from the lowest neutral shapes among 120 relaxations in a learned potential. The search had no starts from the learned potential PET-MAD. In 3,051 other cases its starts gave a neutral form over 0.1 eV (4% of a typical gap) below the other first starts' in 1.0%, and such a form of another defect in 2.4%. That test covered only neutral states. r²SCAN+rVV10 relaxed the lowest few at each charge in the main cell of 162 sites at Γ, and HSE06, which has no dispersion here, relaxed the lowest few of those, and each charge's shape at the next. r²SCAN+rVV10 also tried HSE06's lowest. rev-vdW-DF2 relaxed only r²SCAN+rVV10's lowest, or failing that HSE06's. Each of these three functionals has its own lattice, which is held. Forces were brought under 0.025 eV/Å. The charges from −2 to +2 were tried. The screened hybrid is a single point on HSE06's structure. It is r²SCAN with a share of exact exchange that follows the sheet's calculated screening, from 18% at short range to 100% at long range. Spin–orbit coupling is only in the values that name it, which are single points with any moment along the normal. Each listed charge's lowest state in the main cell was tested by our DFT code's search for lower electronic states. A charged cell is corrected to a lone defect by our own form of the dielectric-slab correction (after Komsa and others, Phys. Rev. X 4, 031044), with r²SCAN+rVV10's static polarisabilities and the far atoms' potentials.", "lab_check_and_known_error": "This kind missed its lab check for levels, sites and ionisation energies, and passed it for the type of doping. The levels were measured by tunnelling in Mo and W dichalcogenides on substrates, while these sheets are free, and are themselves uncertain by 0.1 to 0.35 eV. With spin–orbit shifts added, HSE06's one-electron levels missed 21 measured depths by 0.30 eV on average (14% of the gap, against a mark of 10%), mostly by being shallower, and ordered 87% of clearly different pairs rightly. Its charge transition levels missed 12 by 0.29 eV (15%), the screened hybrid's by 0.27 (14%), and both ordered only 55% rightly. HSE06 had the measured type of doping in 24 of 26 cases, and the site, shape or spin in 10 of 14, some of them measured on thicker crystals, and two hosts' ionisation energies missed by 3% on average. Before doubtful measurements were set aside those were 25 of 29, 10 of 15 and, for three hosts, 6%. No formation energy was checked against a measurement. In r²SCAN+rVV10, and mostly in Mo and W dichalcogenides, a cell about twice as large moved formation energies and levels by 0.02 eV on average (under 1% of the mean energy or gap), though a shallow carrier's can move by 0.2. In that functional VASP repeated 49 formation energies to 0.02 eV on average (0.7% of their mean size), and 99 levels to under 0.01 eV (0.3% of the gap). In 59 cases from across this kind, a search with three times the starts found an HSE06 state that was over 0.1 eV lower (4% of a typical gap) at 10 of 195 charges, by up to 0.85 eV, though at none in a Mo or W dichalcogenide.", "definitions": "A defect counts as named while its guests stay near their sites and no other atom leaves its own by most of a bond. Other defects of the same atoms, such as swaps, weren't searched in full. Charge transition levels are thermodynamic, between the lowest shapes and spins found at each charge, and include the weakly screened energy of charging a sheet in vacuum. Of the band gaps, only the screened hybrid's and G₀W₀'s have that energy too, so a level just beyond another method's edge (a negative depth) can be inside a free sheet's gap. The screened hybrid's depths can be a few tenths of an eV too large, as its gap is mostly wider than G₀W₀'s and lacks spin–orbit coupling. A substrate or a dielectric would narrow the gap, and make donors and acceptors shallower. A carrier spreads over the cell if its mean weight on the outer half of the atoms is over 60% of that on all. A charge that is only such a carrier isn't counted, and a method that doesn't hold a charge has no value for its levels. A defect that is positive at mid-gap acts as a donor, and one that is negative as an acceptor, while a neutral one may still be a deep trap. There two charges are given where a level lies within 0.1 eV, and a neutral defect's spread carrier counts as given up. The screening length is 2π times the in-plane polarisability. One-electron levels are Kohn–Sham eigenvalues above that method's valence band, aligned by the far atoms with no charge correction. They're among the ten bands on either side of the last filled one, less those that spread over the cell. Without spin or spin–orbit coupling each holds two electrons. HSE06's solid reservoirs have r²SCAN+rVV10's cells, which are scaled to its own minimum unless they hold layers, chains or molecules. In a limit that is rich in one of the host's elements, the monolayer sets the other's, and no further compound is considered. A method in which the monolayer is unstable against its elements has no such limits. Heights count from the bent sheet, and nearest atoms are in Å from the defect's middle, with z along the normal. Moments are Hirshfeld's. A small v is a vacancy.", "notes": ["The bottom of this sheet's conduction band is a weakly bound state near the vacuum level, so depths from it are less sure.", "Sr_B(+1) bends or strains the whole cell, so its energy depends on the cell's size.", "Sr_B(-1) bends or strains the whole cell, so its energy depends on the cell's size.", "At the charge +2, HSE06 didn't hold a further hole at the defect.", "In HSE06 the level to the charge -2 lies well inside the conduction band, and isn't listed."], "host_values": {"lattice_constants_Å": {"HSE06": [2.495], "r²SCAN+rVV10": [2.499], "rev-vdW-DF2": [2.509]}, "bonds_in_HSE06_Å": {"B–N": [1.44]}, "band_gap_eV": {"HSE06": 5.67, "screened hybrid": 7.72, "r²SCAN+rVV10": 5.21, "rev-vdW-DF2": 4.36, "r²SCAN+rVV10 with spin–orbit coupling": 5.21, "G₀W₀ from r²SCAN, on HSE06's structure": 7.34}, "valence_band_from_the_vacuum_eV": {"HSE06": -6.57, "screened hybrid": -7.85, "r²SCAN+rVV10": -6.04, "rev-vdW-DF2": -5.97, "r²SCAN+rVV10 with spin–orbit coupling": -6.04}, "static_screening_length_in_r²SCAN+rVV10_Å": 8.6, "formation_energy_eV_per_formula_unit": {"HSE06": -2.67, "r²SCAN+rVV10": -2.69, "rev-vdW-DF2": -2.55}}, "formation_energy_when_neutral_eV": {"caution": "Some of these results are doubtful; see the notes after them.", "from fcc Sr and α-B": {"HSE06": 5.54, "r²SCAN+rVV10": 5.02, "rev-vdW-DF2": 4.84}, "on the two limits": "They are lower bounds, since a guest's own compounds with the host's elements may form first, which can raise them by several eV.", "B-rich, with Sr from fcc Sr": {"HSE06": 5.54, "r²SCAN+rVV10": 5.02, "rev-vdW-DF2": 4.84}, "N-rich, with Sr from fcc Sr": {"HSE06": 2.88, "r²SCAN+rVV10": 2.33, "rev-vdW-DF2": 2.29}, "notes_on_the_results": {"caution": ["The defect bends or strains the whole cell, so its energies depend on the cell's size, and a substrate would change them."]}}, "charge_with_the_Fermi_level_at_mid_gap": {"HSE06": "-1", "screened hybrid": "0 or -1", "r²SCAN+rVV10": "-1", "rev-vdW-DF2": "-1"}, "charges_stable_within_the_gap": {"HSE06": [1, 0, -1], "screened hybrid": [1, 0, -1]}, "charge_transition_levels": [{"transition": "(+1/0)", "from_the_vacuum_eV": {"HSE06": -6.04, "screened hybrid": -6.07, "r²SCAN+rVV10": -5.93, "rev-vdW-DF2": -6.12, "r²SCAN+rVV10 with spin–orbit coupling": -5.93}, "above_the_valence_band_eV": {"HSE06": 0.52, "screened hybrid": 1.78, "r²SCAN+rVV10": 0.11, "rev-vdW-DF2": -0.14, "r²SCAN+rVV10 with spin–orbit coupling": 0.11}, "below_the_conduction_band_eV": {"HSE06": 5.14, "screened hybrid": 5.94, "r²SCAN+rVV10": 5.1, "rev-vdW-DF2": 4.51, "r²SCAN+rVV10 with spin–orbit coupling": 5.1}}, {"transition": "(0/-1)", "from_the_vacuum_eV": {"HSE06": -3.96, "screened hybrid": -4.01, "r²SCAN+rVV10": -3.8, "rev-vdW-DF2": -4.0, "r²SCAN+rVV10 with spin–orbit coupling": -3.8}, "above_the_valence_band_eV": {"HSE06": 2.61, "screened hybrid": 3.83, "r²SCAN+rVV10": 2.24, "rev-vdW-DF2": 1.98, "r²SCAN+rVV10 with spin–orbit coupling": 2.24}, "below_the_conduction_band_eV": {"HSE06": 3.06, "screened hybrid": 3.89, "r²SCAN+rVV10": 2.96, "rev-vdW-DF2": 2.39, "r²SCAN+rVV10 with spin–orbit coupling": 2.96}}], "agreement_of_the_methods": "HSE06, r²SCAN+rVV10 and rev-vdW-DF2 agree on the sign of the formation energy from the elements, and span 0.70 eV, or 13% of the largest. HSE06, screened hybrid, r²SCAN+rVV10 and rev-vdW-DF2 agree on its charge at mid-gap, though a level lies close to there. From the vacuum, the 4 functionals' (+1/0) levels span 0.19 eV, or 3% of HSE06's gap. From the vacuum, the 4 functionals' (0/-1) levels span 0.21 eV, or 4% of HSE06's gap.", "states": [{"charge": 1, "method": "HSE06", "net_spin_μB": 2, "structure": "One Sr lies 2.05 Å along the normal from a site of B, with 3 N at 2.40 Å and 6 B at 3.33 Å. The sheet bends by 0.7 Å across the cell.", "largest_moments_μB": ["N 0.49", "N 0.49", "N 0.49"], "Bader_charges_e": ["Sr +1.62"], "one_electron_levels_in_the_gap_eV": {"HSE06": ["3.68: up, empty, 77% on Sr, 14% on N, 9% on B", "5.04 (×2): up, empty, 64% on Sr, 20% on N, 15% on B", "5.30 (×3): up, empty, 55% on Sr, 23% on N, 22% on B", "1.40 (×2): down, empty, 80% on N, 16% on B", "3.69: down, empty, 77% on Sr, 14% on N, 9% on B", "5.10 (×2): down, empty, 61% on Sr, 22% on N, 17% on B", "5.31 (×3): down, empty, 55% on Sr, 23% on N, 22% on B"], "r²SCAN+rVV10 with spin–orbit coupling": ["0.61 (×2): empty", "3.54 (×2): empty", "4.69 (×4): empty", "4.73: empty", "4.77 (×2): empty", "4.81: empty", "4.94 (×2): empty", "5.04 (×2): empty", "5.17 (×2): empty"]}, "charge_correction_eV": 1.07, "nearest_atoms": ["Sr 0.00 0.00 -2.70", "N -1.37 -0.79 -0.88", "N 1.37 -0.79 -0.89", "N 0.00 1.58 -0.90", "B 1.27 -2.18 -0.53", "B -2.52 0.00 -0.52", "B -1.26 -2.18 -0.52", "B -1.26 2.19 -0.53", "B 2.53 0.00 -0.54", "B 1.26 2.19 -0.54", "N -2.49 1.45 -0.46", "N 0.00 -2.88 -0.46", "N 2.50 1.45 -0.48"], "next_states_found": [{"higher_by_eV": {"HSE06": 0.21}, "net_spin_μB": 0, "structure": "One Sr lies 2.04 Å along the normal and 0.17 Å sideways from a site of B, with 3 N at 2.31 and 2.45 (×2) Å and 4 B at 3.21 (×2) and 3.33 (×2) Å. The sheet bends by 0.7 Å across the cell. Its moments are opposed (a broken-symmetry state), so this isn't a true gap between multiplets."}]}, {"charge": 0, "method": "HSE06", "net_spin_μB": 1, "structure": "One Sr lies 1.94 Å along the normal and 0.06 Å sideways from a site of B, with 3 N at 2.26 and 2.38 (×2) Å and 6 B at 3.21 (×3), 3.23 and 3.30 (×2) Å. The sheet bends by 0.8 Å across the cell.", "largest_moments_μB": ["N 0.40", "N 0.36"], "Bader_charges_e": ["Sr +1.55"], "one_electron_levels_in_the_gap_eV": {"HSE06": ["0.60: up, filled, 82% on N, 15% on B", "4.31: up, empty, 78% on Sr, 13% on N, 9% on B", "5.51: up, empty, 48% on Sr, 28% on N, 24% on B", "5.56: up, empty, 39% on Sr, 32% on N, 29% on B", "0.13: down, filled, 87% on N, 11% on B", "0.86: down, filled, 81% on N, 16% on B", "2.22: down, empty, 80% on N, 16% on B", "4.30: down, empty, 79% on Sr, 13% on N, 9% on B", "5.55 (×2): down, empty, 42% on Sr, 31% on N, 27% on B"], "r²SCAN+rVV10 with spin–orbit coupling": ["0.08 (×2): filled", "0.69: filled", "0.85: filled", "1.40: empty", "4.04 (×2): empty", "5.11 (×2): empty", "5.14 (×2): empty"]}, "nearest_atoms": ["Sr 0.03 0.01 -2.63", "N 1.35 -0.74 -0.81", "N 0.03 1.55 -0.81", "N -1.49 -0.85 -1.19", "B 1.21 -2.15 -0.58", "B -1.27 2.13 -0.58", "B 2.50 0.00 -0.45", "B 1.25 2.18 -0.45", "B -1.36 -2.18 -0.74", "B -2.57 -0.08 -0.73", "N 2.49 1.45 -0.37", "N -2.52 1.40 -0.64", "N -0.05 -2.88 -0.65"]}, {"charge": -1, "method": "HSE06", "net_spin_μB": 0, "structure": "One Sr lies 1.85 Å along the normal from a site of B, with 3 N at 2.28 Å and 6 B at 3.20 Å. The sheet bends by 1.1 Å across the cell.", "Bader_charges_e": ["Sr +1.48"], "one_electron_levels_in_the_gap_eV": {"HSE06": ["0.30: filled, 77% on N, 14% on B, 9% on Sr", "0.41 (×2): filled, 82% on N, 14% on B", "0.89: filled, 86% on N, 12% on B", "1.60 (×2): filled, 80% on N, 16% on B", "4.70: empty, 78% on Sr, 13% on N, 9% on B"], "r²SCAN+rVV10 with spin–orbit coupling": ["0.02 (×4): filled", "0.45 (×4): filled", "0.49 (×2): filled", "0.89 (×2): filled", "1.68 (×4): filled", "4.34 (×2): empty"]}, "charge_correction_eV": 0.78, "nearest_atoms": ["Sr 0.00 0.00 -2.78", "N 0.00 1.67 -1.22", "N 1.45 -0.84 -1.22", "N -1.45 -0.84 -1.22", "B -1.23 2.21 -0.81", "B 1.30 -2.17 -0.81", "B 2.52 -0.04 -0.81", "B 1.22 2.21 -0.81", "B -2.53 -0.04 -0.81", "B -1.30 -2.17 -0.81", "N 2.50 1.44 -0.77", "N -2.50 1.44 -0.77", "N 0.00 -2.89 -0.77"]}], "run_times": ["r²SCAN+rVV10 single point in our DFT code (50 atoms): 9 s on 4 vCPUs (AMD EPYC).", "r²SCAN+rVV10 rough relaxations of the search, up to eight in turn, in our DFT code, 16 runs (50 atoms): 29 to 3,842 s each on 4 vCPUs (AMD EPYC 9755).", "relaxations with a learned potential, and not DFT (50 atoms): 12 s on one shared H100.", "r²SCAN+rVV10 single point in our DFT code, 6 runs (162 atoms): 28 to 393 s each on 16 vCPUs (AMD EPYC, AMD EPYC 9755).", "r²SCAN+rVV10 relaxation in our DFT code, 7 runs (162 atoms): 113 to 3,239 s each on 16 vCPUs (AMD EPYC 9755, Intel Xeon 6975P-C, Intel Xeon Platinum 8488C).", "HSE06 single point in our DFT code (162 atoms): 16 s on one H200.", "HSE06 relaxation in our DFT code, 10 runs (162 atoms): 20 to 72 s each on one H100.", "HSE06 search for a lower electronic state in our DFT code, 4 runs (162 atoms): 32 to 42 s each on one H100.", "r²SCAN+rVV10 search for a lower electronic state in our DFT code, 4 runs (162 atoms): 200 to 686 s each on 16 vCPUs (AMD EPYC 9755).", "screened hybrid single point in our DFT code (162 atoms): 33 s on one H200.", "screened hybrid single point with a search for a lower electronic state in our DFT code, 4 runs (162 atoms): 48 to 196 s each on one H100.", "rev-vdW-DF2 single point in our DFT code (162 atoms): 27 s on 16 vCPUs (AMD EPYC).", "rev-vdW-DF2 relaxation with a search for a lower electronic state in our DFT code, 4 runs (162 atoms): 181 to 681 s each on 16 vCPUs (AMD EPYC 9755).", "r²SCAN+rVV10 spin–orbit single point in our DFT code (162 atoms): 14 s on one H200.", "r²SCAN+rVV10 spin–orbit single point with a search for a lower electronic state in our DFT code, 4 runs (162 atoms): 20 to 107 s each on one H100."]}